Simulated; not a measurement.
{"formula": "CrSeI", "space_group": "Cmcm", "property": "refractive index and optical absorption", "method": {"name": "r²SCAN+rVV10 by independent particles, moved to HSE06's gap, without excitons, local fields, phonons or spin–orbit coupling", "program": "dft", "known_error": "We have no test on magnets, and in our tests on 54 other crystals with direct gaps over 1.2 eV, it missed the refractive index measured below the gap by 3% on average."}, "notes": ["In a magnet one shift for all transitions is crude, and those within an ion's own shell, which colour many such crystals, are missing. Local fields would lower the index and the absorption most for light polarised perpendicular to its layers. In our tests on four layered semiconductors, that index less the one within the layers was 0.2 to 0.6 too high, so a large birefringence may be half the real one, and a small one many times too small or of the wrong sign. If p, d or f levels of I form a band edge, spin–orbit coupling mixes them, which can brighten a weak or forbidden transition, though not one that parity forbids, and can shrink the spread between polarisations.", "Spin–orbit coupling, which is left out, may change the gap and this spectrum.", "HSE06 can hold up moments and open a false gap in a compound that is really a metal, as many with one d electron or a mixed valence are.", "The onsets share the error of HSE06's gap. In our tests on 44 magnetic insulators of 3d metals, HSE06 missed the measured gap, mostly an edge of absorption, by 0.7 eV on average, and was usually too wide.", "Coordinates of k are in the reciprocal axes of the conventional cell.", "The remaining notes are on the crystal's structure and ground state.", "The ground state's two gaps alone don't show whether spin–orbit coupling has inverted the bands.", "Without a U, the gap in r²SCAN+rVV10 of a compound with moments on an open d shell can be several times too narrow.", "With spin–orbit coupling a gap in r²SCAN+rVV10 is usually too narrow, unless the bands are inverted, so it needn't be nearer the real one than the gap without.", "r²SCAN+rVV10 can choose the wrong magnetic order, or give one to a crystal that really has none."], "caution": "Some of these results are doubtful; see the notes after them.", "values": {"refractive_index_at_long_wavelengths": 2.95, "electronic_permittivity": 8.69, "refractive_index_at_589_nm": 3.05, "refractive_index_at_589_nm_by_polarisation": {"along a": 3.45, "along b": 3.09, "along c": 2.59}, "birefringence_at_long_wavelengths": 0.809, "birefringence_at_589_nm": 0.853, "abbe_number": null, "onset_of_direct_absorption_at_1_per_μm_eV": 1.09, "onset_above_band_gap_eV": 0.17, "onset_of_direct_absorption_at_10_per_μm_eV": 1.2, "direct_absorption_at_589_nm_per_μm": 6.6, "efficiency_of_an_ideal_solar_cell_0.5_μm_thick_by_direct_absorption_percent": 25.8}, "structure": {"cell": {"a": 3.763, "b": 18.777, "c": 4.991}, "sites": [["Cr", "4c", 0, 0.1934, 0.25], ["Se", "4c", 0, 0.7833, 0.25], ["I", "4c", 0, 0.5891, 0.25]], "relaxed_in": "r²SCAN+rVV10", "starting_structure": "a calculated one from the Alexandria database"}, "ground_state": {"method": "r²SCAN+rVV10", "program": "dft", "energy_above_hull_meV_per_atom": 21, "magnetic_order": "ferromagnetic", "kind_of_order_is_decided_in_this_method": false}, "notes_on_the_results": {"notes": ["Every transition is moved up by 0.46 eV, which makes the least direct gap 1.00 eV, as in HSE06. The band gap in HSE06 is 0.92 eV, and without phonons nothing is absorbed between the two.", "The transition across r²SCAN+rVV10's least direct gap, at the zone-boundary point k = (0, 1, 0), is forbidden or nearly so: its Kane energy 2|p|²/m is under 0.01 eV. The first transition at that point whose mean Kane energy is 1 eV or more lies 0.44 eV higher.", "Some polarisation reaches 1 per μm at 1.07 eV, and at 1.69 eV all of them do, a spread of 0.62 eV. By axis, it is first reached at 1.50 eV along a, 1.69 eV along b and 1.07 eV along c.", "Up to 8 eV, the mean ε₂, smoothed by 0.1 eV, has peaks of 6.2 at 1.3 eV and 8.0 at 4.1 eV.", "Light of 589 nm lies above the direct gap, so the index there is the real part of a complex one, which we haven't tested and which can change fast with the wavelength. The mean index rises by 0.6298 from 656 to 486 nm, for an Abbe number of 3.3, which doesn't count, since the crystal absorbs at or near those wavelengths.", "Sunlight (AM1.5G) offers 52.0 mA/cm² above the band gap of 0.92 eV, of which a film 500 nm thick on a mirror, with no reflection at its front, absorbs 44.5 by direct transitions. With only the radiative loss of a perfect absorber with that gap, a film's efficiency would be 25.8%.", "The remaining notes are on the crystal's structure and ground state.", "Another structure of this formula, one from Alexandria in space group Pmmn, lies 16 meV per atom below the crystal.", "The magnetic order is undecided, since the lowest states are too close to rank with confidence.", "The gap depends on the order: in r²SCAN+rVV10 and on the same k-points, another state, with opposed spins and no net moment, has a gap that is 0.07 eV wider."]}, "run_times": {"this_property": ["HSE06 single point with band energies, 2 runs (6 atoms, 60 k-points, bands at 2 k-points, spin-polarised): 27 to 33 s each on 16 vCPUs (AMD EPYC).", "PBEsol+U single point, 6 runs (6 atoms, 36 k-points, spin-polarised): 7 to 16 s each on 4 vCPUs, summing to 67 s.", "PBEsol+U search for the lowest filling of the orbitals (6 atoms, 36 k-points, spin-polarised, light settings): 58 s on 4 vCPUs (Intel Xeon).", "r²SCAN+rVV10 single point with independent-particle optics (6 atoms, 200 k-points, 92 bands, k·p interpolation between the k-points, spin-polarised): 1.8 min on 4 vCPUs (Intel Xeon).", "r²SCAN+rVV10 single point with independent-particle optics (6 atoms, 200 k-points, 1 k-point for the optics, 21 empty bands, spin-polarised): 71 s on 4 vCPUs (Intel Xeon).", "Together these used 36 vCPU-minutes."]}}